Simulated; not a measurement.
{"formula": "ZrPt2Cu", "space_group": "Pmmn", "property": "Bader charges", "method": {"name": "r²SCAN, with Bader's analysis of the density", "program": "our DFT code", "known_error": "In our tests on over 100 crystals, our DFT code's and VASP's mean charges of an element differed by 0.01 e in the median, and by about 0.3 e at most, in perchlorates, where our DFT code's match a calculation with all the electrons."}, "notes": ["A Bader charge is not an oxidation state: in a salt it's usually smaller, and in an alloy it also counts how the atoms share the space.", "Our own script averages the atoms' charges, and gives any maximum of the density on a bond between two like atoms of a non-metal or metalloid to those atoms.", "Electrons between the atoms, as in an electride, count as an atom's unless the density has a maximum there.", "The values leave out spin–orbit coupling."], "values": {"mean_charges_e": {"Zr": 1.87, "Pt": -0.97, "Cu": 0.07}, "mean_basin_volumes_Å3": {"Zr": 11.9, "Pt": 19.5, "Cu": 12.0}}, "structure": {"origin_choice": 2, "cell": {"a": 4.59, "b": 5.587, "c": 4.903}, "sites": [["Zr", "2a", 0.25, 0.25, 0.1586], ["Pt", "4e", 0.25, 0.001, 0.677], ["Cu", "2b", 0.25, 0.75, 0.1926]], "relaxed_in": "r²SCAN", "starting_structure": "a calculated one from the Alexandria database"}, "ground_state": {"method": "r²SCAN", "program": "our DFT code", "energy_above_hull_meV_per_atom": 0, "magnetic_order": "none"}, "run_times": {"this_property": ["Our DFT code, r²SCAN single point with Bader charges (8 atoms, 720 k-points): 33 s on 4 vCPUs (AMD EPYC)."]}}